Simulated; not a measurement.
{"formula": "C17H16O4", "space_group": "P1", "property": "relaxed structure and formation energy", "method": {"name": "r²SCAN+rVV10", "program": "dft", "known_error": "On molecular and organic crystals with hydrogen in our tests, none with a Hubbard U, it put 14 formation energies 0.1 eV per atom below their measured enthalpies, and made volumes 5% too small, on average. Its competing phases and elements may have used any of our builds. Put on one zero, their energies agreed within 0.13 meV per atom in nine of ten, but about one magnetic run in fifty ended in another state."}, "notes": ["The hull is built from a list of measured and predicted phases of these elements, in the same method. Most of those were relaxed by a learned potential and then loosely by DFT, which in a few left the potential's cell as it was.", "The formation energy leaves out zero-point energy, which matters with so much hydrogen.", "The cohesive energy is relative to free atoms, and not to free molecules.", "An organic compound can lie far above the hull and still keep, since its bonds change only over high barriers.", "The groups are judged by their atoms' distances, and leave out bonds to metals.", "A label such as C1 counts that element's sites, in the structure's order.", "The formation energy is relative to graphite, H₂ molecules and O₂ molecules.", "Our list of phases has no other structure of this formula, so none was compared.", "In a crystal of molecules, the gap in r²SCAN+rVV10 was typically 35 to 45% narrower than by G₀W₀ in our tests."], "structure": {"cell": {"a": 4.574, "b": 8.067, "c": 9.06, "alpha": 92.71, "beta": 94.5, "gamma": 104.85}, "sites": [["C", "1a", 0, 0, 0], ["C", "1a", -0.0127, 0.3733, 0.5214], ["C", "1a", 0.0762, 0.378, 0.221], ["C", "1a", 0.1124, 0.2523, 0.4539], ["C", "1a", 0.1553, 0.2516, 0.3035], ["C", "1a", 0.268, 0.1108, 0.2319], ["C", "1a", 0.2891, 0.1264, 0.0635], ["C", "1a", 0.3241, 0.3084, 0.0185], ["C", "1a", 0.4668, 0.7444, 0.9421], ["C", "1a", 0.5608, 0.8909, 0.5709], ["C", "1a", 0.5926, 0.8403, 0.8272], ["C", "1a", 0.6046, 0.7756, 0.0867], ["C", "1a", 0.7974, 0.4747, 0.7344], ["C", "1a", 0.8618, 0.9713, 0.8559], ["C", "1a", 0.8749, 0.9033, 0.1127], ["C", "1a", 0.9116, 0.5, 0.438], ["C", "1a", 0.9609, 0.5026, 0.289], ["H", "1a", 0.1718, 0.1548, 0.5198], ["H", "1a", 0.296, 0.3103, 0.8981], ["H", "1a", 0.2554, 0.6462, 0.9184], ["H", "1a", 0.4051, 0.8395, 0.4725], ["H", "1a", 0.4857, 0.0856, 0.0293], ["H", "1a", 0.4801, 0.1011, 0.2907], ["H", "1a", 0.5483, 0.3899, 0.06], ["H", "1a", 0.4994, 0.7036, 0.1753], ["H", "1a", 0.5817, 0.0286, 0.5907], ["H", "1a", 0.564, 0.4512, 0.6837], ["H", "1a", 0.786, 0.8734, 0.5539], ["H", "1a", 0.7983, 0.4489, 0.851], ["H", "1a", 0.8149, 0.5959, 0.4873], ["H", "1a", 0.9192, 0.6083, 0.7239], ["H", "1a", 0.96, 0.0499, 0.7695], ["H", "1a", 0.9094, 0.6016, 0.223], ["O", "1a", 0.0446, 0.9463, 0.2468], ["O", "1a", 0.098, 0.3839, 0.0716], ["O", "1a", 0.4354, 0.7976, 0.6902], ["O", "1a", 0.9486, 0.3597, 0.6682]], "relaxed_in": "r²SCAN+rVV10", "before_relaxation": {"source": "a measured one from the Crystallography Open Database", "space_group": "P1", "cell": {"a": 4.709, "b": 8.295, "c": 9.163, "alpha": 92.01, "beta": 94.86, "gamma": 104.99}, "sites": [["C", "1a", 0, 0, 0], ["C", "1a", 0.0034, 0.3654, 0.5114], ["C", "1a", 0.0878, 0.37, 0.2167], ["C", "1a", 0.117, 0.2466, 0.4454], ["C", "1a", 0.1586, 0.2452, 0.297], ["C", "1a", 0.2646, 0.108, 0.2278], ["C", "1a", 0.2834, 0.1228, 0.0616], ["C", "1a", 0.3227, 0.2991, 0.016], ["C", "1a", 0.4864, 0.7492, 0.9459], ["C", "1a", 0.5605, 0.8847, 0.5752], ["C", "1a", 0.603, 0.8426, 0.8324], ["C", "1a", 0.6245, 0.7798, 0.0862], ["C", "1a", 0.8176, 0.4574, 0.7239], ["C", "1a", 0.8624, 0.9707, 0.8581], ["C", "1a", 0.8815, 0.9055, 0.1105], ["C", "1a", 0.9353, 0.4891, 0.4289], ["C", "1a", 0.9819, 0.4909, 0.2821], ["H", "1a", 0.167, 0.1652, 0.5019], ["H", "1a", 0.3098, 0.2987, 0.9098], ["H", "1a", 0.3123, 0.6646, 0.927], ["H", "1a", 0.4256, 0.8456, 0.4891], ["H", "1a", 0.4503, 0.0824, 0.0335], ["H", "1a", 0.458, 0.1073, 0.2761], ["H", "1a", 0.5183, 0.3655, 0.0536], ["H", "1a", 0.5461, 0.7172, 0.1625], ["H", "1a", 0.5868, 0.0027, 0.5929], ["H", "1a", 0.622, 0.4375, 0.6752], ["H", "1a", 0.7474, 0.8635, 0.5608], ["H", "1a", 0.8058, 0.4352, 0.8256], ["H", "1a", 0.859, 0.5701, 0.4717], ["H", "1a", 0.9235, 0.5717, 0.7156], ["H", "1a", 0.9408, 0.0346, 0.7825], ["H", "1a", 0.941, 0.5754, 0.2268], ["O", "1a", 0.05, 0.9477, 0.2442], ["O", "1a", 0.1076, 0.3757, 0.0676], ["O", "1a", 0.4453, 0.8001, 0.697], ["O", "1a", 0.9674, 0.3507, 0.6579]]}}, "values": {"formation_energy_eV_per_atom": -0.187, "energy_above_hull_meV_per_atom": 229, "cohesive_energy_eV_per_atom": 5.05, "band_gap_eV": 3.14, "gap_is_direct": false, "least_direct_gap_eV": 3.27, "density_g_per_cm3": 1.47, "volume_Å3_per_atom": 8.69, "magnetic_order": "none", "covalent_groups_of_non_metals_per_formula_unit": {"C17H16O4": 1}, "dimensions_of_bonding": 0, "is_polar": true, "nearest_neighbours_Å": {"C–H": 1.08, "C–O": 1.36, "C–C": 1.38}, "neighbours": {"C1 and C5": "3 C at 1.38 to 1.50 Å", "C2, C3, C11 and C15": "1 O at 1.36 to 1.37 Å and 2 C at 1.38 to 1.40 Å", "C4, C9, C12, C14, C16 and C17": "1 H at 1.08 to 1.09 Å and 2 C at 1.39 to 1.40 Å (C–C–C 118 to 121°)", "C6": "1 H at 1.09 Å, 1 O at 1.47 Å and 2 C at 1.50 and 1.55 Å", "C7": "1 H at 1.09 Å and 3 C (1 at 1.50, 1 at 1.51 and 1 at 1.55 Å)", "C8": "2 H at 1.09 Å (109° apart), 1 O at 1.43 Å and 1 C at 1.51 Å (O–C–C 113°)", "C10 and C13": "3 H at 1.09 to 1.10 Å and 1 O at 1.42 to 1.43 Å", "H1, H2, H3, H4, H5, H6, H7, H8, H9, H10, H11, H12, H13, H14, H15 and H16": "1 C at 1.08 to 1.10 Å", "O1, O2, O3 and O4": "2 C at 1.36 to 1.47 Å (106 to 117° apart)"}, "lowest_mixture_of_other_formulas": [{"formula": "C", "share_of_atoms": 0.405}, {"formula": "H2O", "space_group": "R-3", "share_of_atoms": 0.324, "formation_energy_eV_per_atom": -1.067, "structure_is_from": "the Materials Project"}, {"formula": "CH4", "space_group": "I-43m", "share_of_atoms": 0.27, "formation_energy_eV_per_atom": -0.258, "structure_is_from": "the Materials Project"}], "energy_above_that_mixture_meV_per_atom": 229}, "measured": ["Measured at an unlisted temperature: a = 4.709 Å, b = 8.295 Å, c = 9.163 Å, α = 92.01°, β = 94.86° and γ = 104.99° (Chemical Communications, 2005; COD 7100432). The relaxed volume is 6.5% smaller. In the measured cell, the relaxed fractional coordinates put every atom but H within 0.15 Å of its measured place, and every H within 0.30 Å. A measured place of H is often rough, above all where it was found with X-rays, which hardly see H and put it too near the atom that it is bonded to.", "Measured: volume 9.29 Å³/atom (273 K, diffraction)."], "notes_on_the_results": {"notes": ["DFT reaches this structure both by itself and after a learned potential has taken the relaxation's first steps. No distortion of lower symmetry was looked for, except any that an order of spins or orbitals brings, so the crystal may be unstable against one.", "Its volume ends 7% smaller than in the measured structure from which it began. The calculation leaves out thermal and zero-point expansion.", "The strongest bonds, judged by their lengths, form separate C₁₇H₁₆O₄ groups, and the shortest contact between those is H–H at 2.20 Å. Between atoms other than H it is C–O at 3.29 Å.", "No moments survive from a start with parallel spins.", "The band gap is indirect, from the zone-boundary point k = (0.5, −0.5, 0) to the zone-boundary point k = (0, 0, 0.5). The least direct gap lies at a point near k = (−0.52, 0.29, 0.13). Here k is in the reciprocal axes of the conventional cell."]}, "run_times": {"relaxation_and_ground_state": ["The learned potential PET-MAD, first guess at the structure, which DFT may not use (37 atoms): 43 s on 4 vCPUs (AMD EPYC).", "r²SCAN+rVV10 single point, 2 runs (37 atoms, 30 k-points, spin-polarised): 10 to 13 s each on 16 vCPUs (AMD EPYC).", "r²SCAN+rVV10 relaxation, 4 runs (37 atoms): from 12 s (24 k-points, 5 steps) to 26 s (30 k-points, 12 steps) on 16 vCPUs (AMD EPYC), summing to 79 s.", "r²SCAN+rVV10 single point with band energies, 3 runs (37 atoms, 30 k-points): from 11 s (bands at 30 k-points) to 16 s (bands at 54 k-points) on 16 vCPUs (AMD EPYC), summing to 42 s.", "Together these used 41 vCPU-minutes."]}}